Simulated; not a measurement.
{"formula": "CdAl2SiO6", "space_group": "C2/c", "property": "spin–orbit splittings at the band edges", "method": {"name": "r²SCAN with spin–orbit coupling", "program": "dft", "known_error": "In our tests on 11 semiconductors with no atom heavier than tellurium, r²SCAN's split-off energies were typically 5% under the measured ones (in Carrier and Wei, arXiv:cond-mat/0403409), while its gaps are usually too narrow, and its spin splittings have had only one test against measurement (Sakano et al., arXiv:1205.3005)."}, "notes": ["The bands, and so the gap, were made self-consistent with spin–orbit coupling, with no atom moved.", "The crystal has an inversion, which with time reversal keeps every level twofold, so no band's spins are split.", "Coordinates of k are in the reciprocal axes of the conventional cell.", "The remaining notes are on the crystal's structure and ground state.", "The gap in r²SCAN is typically 20 to 30% too narrow, by our tests."], "values": {"r²SCAN_gap_without_the_coupling_eV": 3.34, "r²SCAN_gap_with_the_coupling_eV": 3.34, "valence_top_at": "near k = (0.17, 1, 0)", "conduction_bottom_at": "Γ", "valence_spin_splitting_meV": 0, "valence_spin_splitting_coefficient_α_eV_Å": 0, "conduction_spin_splitting_meV": 0, "conduction_spin_splitting_coefficient_α_eV_Å": 0}, "structure": {"cell": {"a": 8.641, "b": 10.502, "c": 5.648, "beta": 115.31}, "sites": [["Cd", "4e", 0, 0.1077, 0.25], ["Al", "8f", 0.1297, 0.4214, 0.1631], ["Si", "4e", 0, 0.8116, 0.25], ["O", "8f", 0.0923, 0.2629, 0.026], ["O", "8f", 0.1215, 0.4435, 0.47], ["O", "8f", 0.1308, 0.0903, 0.6963]], "relaxed_in": "r²SCAN", "starting_structure": "a calculated one from the Alexandria database"}, "ground_state": {"method": "r²SCAN", "program": "dft", "energy_above_hull_meV_per_atom": 70, "magnetic_order": "none"}, "notes_on_the_results": {"notes": ["Without the coupling, neither edge is a threefold level that lies clear of the other bands, so no split-off energy is given."]}, "run_times": {"this_property": ["r²SCAN+SOC single point with band energies (20 atoms, 36 k-points, with a search for the band edges over many further k-points): 11 s on 16 vCPUs (Intel Xeon)."]}}